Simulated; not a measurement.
{"formula": "HfZrTiIr", "space_group": "Imm2", "property": "electric field gradients and quadrupole couplings", "method": {"name": "r²SCAN", "program": "dft", "known_error": "These runs use the DFT code's usual PAW data, as the ground state did."}, "notes": ["The gradients are for atoms at rest. Vzz is the tensor's principal value of largest size. A coupling is the size of eQVzz/h, for the isotope's tabulated quadrupole moment Q (Stone, IAEA, INDC(NDS)-0833, 2021).", "Spin–orbit coupling is left out, which can move the gradients at and beside Hf and Ir. In our tests it moved some heavy elements' by next to nothing, and Bi's in Bi₂Se₃ by over half.", "The gradients are those of the magnetic state, whose order, uneven filling of the orbitals or slight distortion can give a site a gradient or an asymmetry that the structure's symmetry forbids. Where it makes a site's atoms differ, the largest is given. An NQR line leaves out the hyperfine field of that order, which would split it.", "The remaining notes are on the crystal's structure and ground state.", "r²SCAN can give a metal moments that are too large, or that the real one lacks, and can choose the wrong order."], "caution": "Some of these results are doubtful; see the notes after them.", "structure": {"cell": {"a": 3.344, "b": 4.545, "c": 9.696}, "sites": [["Hf", "2a", 0, 0, 0], ["Zr", "2b", 0, 0.5, 0.2331], ["Ti", "2b", 0, 0.5, 0.7706], ["Ir", "2a", 0, 0, 0.4944]], "relaxed_in": "r²SCAN", "starting_structure": "a calculated one from the Alexandria database"}, "values": {"sites": {"Hf": {"Vzz_1e21_V_per_m2": -9.57, "asymmetry": 0.33, "isotope": "177Hf", "quadrupole_coupling_size_MHz": 780, "highest_NQR_line_MHz": 165}, "Zr": {"Vzz_1e21_V_per_m2": 8.92, "asymmetry": 0.08, "isotope": "91Zr", "quadrupole_coupling_size_MHz": 38.0, "highest_NQR_line_MHz": 11.4}, "Ti": {"Vzz_1e21_V_per_m2": 2.67, "asymmetry": 0.56, "isotope": "49Ti", "quadrupole_coupling_size_MHz": 15.9, "highest_NQR_line_MHz": 3.3}, "Ir": {"Vzz_1e21_V_per_m2": 20.5, "asymmetry": 0.07, "Vzz_axis": "along a", "isotope": "191Ir", "quadrupole_coupling_size_MHz": 405, "highest_NQR_line_MHz": 203}}}, "ground_state": {"method": "r²SCAN", "program": "dft", "energy_above_hull_meV_per_atom": 96, "magnetic_order": "antiferromagnetic"}, "notes_on_the_results": {"notes": ["By Löwdin's projections in the DFT code, Ir's d orbitals hold 7.97 electrons, and dxy + dx²−y² − (dxz + dyz)/2 − dz² is −0.05, with z along the axis of Vzz. These counts move charge from anions to cations, so they compare only between sites with like neighbours, and to about 0.03 electron. A positive imbalance makes Vzz more positive, but uneven p orbitals, which aren't counted, often outweigh it.", "The gradient at Ir is less sure than the known error says.", "At Hf, Zr and Ti, a coarser mesh of k-points may change the gradient by up to a quarter, or by 0.04 × 10²¹ V/m² where it is small."]}, "run_times": {"this_property": ["r²SCAN single point with electric field gradients (8 atoms, 2,652 k-points, spin-polarised): 7.0 min on 16 vCPUs (Intel Xeon).", "r²SCAN single point with electric field gradients on a coarser k-mesh as a check (8 atoms, 1,260 k-points, spin-polarised): 97 s on 16 vCPUs (Intel Xeon).", "r²SCAN single point (8 atoms, 1,536 k-points, spin-polarised): 4.1 min on 16 vCPUs (AMD EPYC).", "Together these used 3.4 vCPU-hours."]}}